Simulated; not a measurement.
{"formula": "HfO2", "space_group": "P2_1/c", "property": "phonon-limited carrier mobility", "of": {"carriers": "holes"}, "method": {"name": "Iterated Boltzmann equation with all phonons and electron–phonon matrix elements in PBEsol at the structure given, dipoles and quadrupoles included, on bands that our own script fitted to HSE06's, with spin–orbit coupling in the bands but not in the permittivities", "program": "ABINIT 10.8.3, and our DFT code for HSE06's bands"}, "notes": ["The conductivity mass is the harmonic mean over three axes.", "Values without an axis are means over directions.", "The acoustic phonons' share is that of the resistivity's mean over directions, on the coarser mesh of wavevectors.", "The remaining notes are on the crystal's structure and ground state.", "The gap in r²SCAN is typically 20 to 30% too narrow, by our tests."], "caution": "Some of these results are doubtful; see the notes after them.", "structure": {"cell": {"a": 5.114, "b": 5.181, "c": 5.296, "beta": 99.49}, "sites": [["Hf", "4e", 0.2238, 0.0419, 0.2919], ["O", "4e", 0.0521, 0.7424, 0.5214], ["O", "4e", 0.4302, 0.1665, 0.6558]], "relaxed_in": "r²SCAN", "starting_structure": "a measured one from the Crystallography Open Database"}, "values": {"drift_mobility_300K_cm2_per_V_s": 4.7, "principal_drift_mobility_300K_cm2_per_V_s": [0.98, 5.8, 7.2], "weighted_mobility_300K_cm2_per_V_s": 31, "diffusion_coefficient_300K_cm2_per_s": 0.12, "momentum_relaxation_time_300K_fs": 6.6, "acoustic_branches_share_of_resistance_to_nearest_5_percent": 10, "conductivity_mass_300K_in_electron_masses": 2.5, "principal_conductivity_mass_300K_in_electron_masses": [1.5, 2.1, 14], "density_of_states_mass_of_all_valleys_300K_in_electron_masses": 3.6, "effective_density_of_states_300K_1e19_per_cm3": 17, "modelled_seebeck_coefficient_at_1e18_per_cm3_300K_microvolt_per_K": 610, "modelled_highest_power_factor_300K_microwatt_per_cm_K2": 3.6, "electronic_permittivity": 4.2, "static_permittivity": 18.9, "highest_phonon_energy_meV": 98}, "measured": ["The measured static permittivity is 18.3, on a film (quoted by Kukli et al., Materials, 2022).", "A static permittivity can change greatly with temperature where a phonon is soft."], "ground_state": {"method": "r²SCAN", "program": "our DFT code", "energy_above_hull_meV_per_atom": 0, "magnetic_order": "none"}, "notes_on_the_results": {"notes": ["At their thermal speed the carriers would travel less than 0.5 nm between collisions, so transport in bands, which the calculation assumes, doesn't hold.", "The holes lie in one valley at Γ.", "The permittivities are PBEsol's, with its gap widened by 1.71 eV, as much as HSE06 widens it between PBEsol's edges. 1/ε∞ − 1/ε₀, together with the polar phonons' energy, sets how strongly those of long wavelength scatter. At shorter wavelengths the scattering keeps more of PBEsol's own screening.", "The Seebeck coefficient and the power factor are from a model with these carriers alone, in which the conductivity is a power of the energy, fitted to the Boltzmann equation's solution. The power factor is the highest within the doping that the model covers, at about 2 × 10²⁰ per cm³. The model leaves out scattering by dopants, screening by their carriers, and phonon drag. In our tests on 19 samples of seven crystals, within the doping that it covers, it gave 0.3 to 1.4 times the measured Seebeck coefficients, and typically 0.8 times. It gave 1.2 to 6 times four measured power factors. Whether a crystal with so wide a gap can be doped that far isn't calculated. With a third as many wavevectors the power factor is 14% higher.", "With PBEsol's own bands (conductivity mass 2.5 mₑ) and electronic permittivity (4.8), the mobility would be about the same. With a third as many wavevectors for the carriers, the mobility is 13% higher, so a finer mesh would probably lower it further. That is for the mean. The coarser mesh gives principal values of 1, 7 and 7.7.", "The holes are scattered so strongly that they may be trapped as polarons and hop. Their mobility would then be far lower than this.", "So large a static permittivity rests on soft harmonic phonons, in a functional that didn't relax the structure, and may be far off. Seven such crystals got 0.5 to 4.7 times their measured values, and typically 1.2 times."], "on_the_method": {"known_error": "It leaves out defects, dopants, polarons and two-phonon scattering, and our tests, in which ten mobilities came out 0.7 to 3.2 times those measured, had no carriers as slow as these."}}, "run_times": {"this_property": ["ABINIT, PBEsol search for band valleys with its ground state (12 atoms, bands with spin–orbit coupling): 57 min on 32 vCPUs (AMD EPYC).", "ABINIT, PBEsol DFPT electron–phonon coupling with its ground state and iterative Boltzmann mobilities (12 atoms, 3×3×3 q-mesh, k-meshes up to 8×20×16 near the band edge, bands with spin–orbit coupling): 6.0 h on 60 vCPUs (AMD EPYC)."]}}